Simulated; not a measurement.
{"formula": "Bi2O2Se", "space_group": "C2/c", "property": "point defect", "of": {"defect": "O on Se's site"}, "method": {"name": "r²SCAN+rVV10 supercell at one k-point, searched from several starting structures in PBEsol, corrected for its size, and set against HSE06's band edges", "program": "VASP 6.6.1, with our DFT code for the band edges and the permittivity, and pydefect 0.10.1 for the correction"}, "notes": ["Charges from +2 to −2 were calculated, in a supercell of 50 atoms whose images lie 9.7 Å apart. There, at one mean-value k-point, away from Γ, VASP relaxed 17 defect structures with PBEsol, and then, with r²SCAN+rVV10, the best at each charge that the defect held. A relaxation stops, often at its first step in the second functional, once it is predicted to gain under 4 meV more in the first or 8 meV in the second, and that gain is counted. One that runs out of steps may have up to 50 meV left. The size correction (after Kumagai and Oba) uses a static permittivity of 26 to 99 by axis.", "The remaining notes are on the crystal's structure and ground state.", "Without spin–orbit coupling, the gap in r²SCAN+rVV10 of a compound of Pb, Bi or Po can be far wider than the real one, as it is in PbTe and Bi₂Te₃.", "With spin–orbit coupling a gap in r²SCAN+rVV10 is usually too narrow, so it needn't be nearer the real one than the gap without."], "caution": "Some of these results are doubtful; see the notes after them.", "values": {"host_band_gap_eV": 1.61, "stable_charges": [2, 0], "further_charges_may_be_stable": true, "transition_levels": [{"charges": "+2/0", "above_valence_band_eV": 0.67, "below_conduction_band_eV": 0.94}], "formation_energy_with_fermi_level_at_valence_band_top_eV": {"+2": -0.72, "0": 0.62}, "formation_energy_with_fermi_level_in_mid_gap_eV": 0.62, "growth_for_these_energies": {"favours_the_defect": "most", "chemical_potentials_from_elements_at_0_K_eV": {"O": -1.61, "Se": -0.11}, "in_equilibrium_with": ["the phases into which the crystal would decompose, in its place", "solid Bi₂O₃ from the Materials Project", "solid Bi₂OSe₂ from the Materials Project"]}}, "structure": {"cell": {"a": 9.985, "b": 6.789, "c": 6.963, "beta": 123.51}, "sites": [["Bi", "8f", 0.1355, 0.1845, 0.1679], ["O", "8f", 0.1146, 0.0965, 0.4808], ["Se", "4e", 0, 0.576, 0.25]], "relaxed_in": "r²SCAN+rVV10", "starting_structure": "a calculated one from the Alexandria database"}, "ground_state": {"method": "r²SCAN+rVV10", "program": "our DFT code", "energy_above_hull_meV_per_atom": 127, "magnetic_order": "none"}, "repeats": [{"of": "the study of a defect", "report": ["With r²SCAN+rVV10, our DFT code recomputed the charge states that are stable or nearly so, on VASP's structures, with its own PAW files and elemental energies. The conditions of growth, the permittivity and HSE06's shift of the band edges weren't recomputed. Our DFT code's orbitals weren't examined, so VASP's runs decide which states count, and which of them move with a band edge. VASP's values are in brackets. Counting from the valence-band top, it has (+2/0) at 0.66 eV (0.67 eV). The defect's formation energy in mid-gap is 0.57 eV (0.62 eV).", "VASP finds no acceptor level, and the states that our DFT code repeated give none."], "run_times": {"this_calculation": ["Our DFT code, r²SCAN+rVV10 single point, 3 runs (50 atoms, 1 k-point): from 23 s to 27 s (charged cell) on 4 vCPUs (Intel Xeon), summing to 77 s.", "pydefect, finite-size charge corrections: 2 s on 4 vCPUs (AMD EPYC).", "Our DFT code, r²SCAN+rVV10 single point with band energies, 2 runs (10 atoms, 100 k-points): 14 s (bands at 4 k-points) and 17 s (bands at 26 k-points) on 4 vCPUs (Intel Xeon).", "Together these used 7.3 vCPU-minutes."]}}], "notes_on_the_results": {"notes": ["Aligned by the mean electrostatic potential, HSE06's valence-band top lies 0.26 eV below r²SCAN+rVV10's, and its conduction-band bottom 0.09 eV above r²SCAN+rVV10's, whose gap is 1.26 eV with the supercell's settings. These values leave out spin–orbit coupling, which narrows the ground state's gap by 0.18 eV. Unless it is said below, a deep level stays put while those edges move, so its depth changes by that edge's shift.", "The level (+2/0) takes more than one electron at once, and there the charge +1 lies at most 0.67 eV higher (which is what a free hole adds to the charge of 0), so the size of any negative U isn't known.", "At a charge of 0, it has 3 Bi at 2.14 to 2.62 Å and 3 O at 2.80 to 3.24 Å, where Se had 6 Bi at 2.93 to 3.44 Å and 6 O at 3.43 to 3.53 Å (of which 3 Bi are now 3.89 to 4.44 Å away and 3 O are now 4.20 to 4.48 Å away), and lies 1.0 Å off the site. At a charge of +2, it has 1 Se at 1.86 Å, 2 Bi at 2.22 to 2.40 Å and 4 O at 2.70 to 3.68 Å, where Se had 6 Bi at 2.93 to 3.44 Å and 6 O at 3.43 to 3.53 Å (of which 4 Bi are now 3.37 to 5.02 Å away and 2 O are now 4.61 to 5.29 Å away), and lies 2.2 Å off the site.", "These energies put the crystal 56 meV per atom above its competing phases of other formulas, so it is taken as level with them, which narrows the chemical potentials' range or fixes them.", "At a charge of +2 at least one starting structure didn't settle, or rearranged the whole cell, and is left out.", "O₂ is taken as no richer than at 1000 K and 1 bar, and all else is at 0 K. With the Fermi level less than 0.36 eV above the valence-band top its energy is below zero, so it would form until it had pushed the Fermi level back. No growth is in equilibrium with so unstable a crystal. Its own atoms' chemical potentials are on average 0.06 eV higher than those that are used, and one element's may be many times that, which would shift the formation energies, but not the levels.", "At a charge of +2 it has moved so far that it is really an interstitial beside a vacancy. An electron that might trap itself beside it wasn't sought. Only the nearest neighbours are listed, so longer bonds may be left out.", "The remaining notes are on the crystal's structure and ground state.", "The crystal lies 127 meV per atom above another structure of this formula, one from the Materials Project in space group I4/mmm."], "on_the_method": {"known_error": "This sort of defect wasn't checked systematically, but donors' levels deeper than 0.1 eV were 0.4 eV from measured ones on average, and anion vacancies' 0.6 eV; formation energies were 0.5 eV off for Schottky and Frenkel pairs, nearly all in halides, and a like calculation of neutral oxygen vacancies was 0.8 eV off."}}, "run_times": {"this_property": ["Our DFT code, r²SCAN single point, 2 runs (10 atoms): 6 s (48 k-points) and 16 s (6×6×6 k-mesh) on 4 vCPUs (AMD EPYC).", "Our DFT code, r²SCAN single point with band energies, 3 runs (10 atoms, 48 k-points): from 7 s (bands at 48 k-points) to 12 s (bands at 98 k-points) on 4 vCPUs (AMD EPYC), summing to 26 s.", "Our DFT code, HSE06 single point with band energies (10 atoms, 80 k-points, bands at 8 k-points): 2.4 min on 16 vCPUs (AMD EPYC).", "Our DFT code, r²SCAN single point with band energies (10 atoms, 100 k-points, bands at 4 k-points): 19 s on 4 vCPUs (AMD EPYC).", "Our DFT code, r²SCAN DFPT Γ-point phonons, permittivity and Born charges with their ground state (10 atoms, 80 k-points, further k-points of its own for the field's response): 72 s on 16 vCPUs (AMD EPYC).", "pydefect, finite-size charge corrections, 14 runs: 2 to 3 s each on 4 vCPUs, summing to 29 s.", "Its runs, timed or not, include those on the perfect crystal, and any on an element, but not those behind its hull of competing phases."]}}